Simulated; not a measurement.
{"formula": "NiRhTeO6", "space_group": "P4_2nm", "property": "dielectric response", "method": {"name": "PBEsol+U (U = 6.2 eV on Ni and 3.5 eV on Rh) perturbation theory, at 0 K, in its magnetic order", "program": "dft", "known_error": "In our tests of PBEsol on magnetic insulators, nearly all with a U, the electronic permittivity was typically 17% above the measured one (17 crystals, whose mean errors ran from 5 to 40%), and the static one typically 15% off, mostly too high, and at worst by about 43% (19, many measured at room temperature), but no tested crystal had a moment on a 4d or 5d metal."}, "notes": ["The indices and the reflectance, at normal incidence, hold well below the gap and above the vibrations, and the polarisability is by Clausius and Mossotti's relation. A single permittivity is a mean over directions, and the single index and the reflectance follow from the mean electronic permittivity. The principal indices are listed lowest first, and the birefringence is their spread.", "Tensors have x along a and y in the plane of a and b, and a Born tensor is that of the atom at its site's listed position, with a row for each direction of the field. An element's sites are numbered in the structure's order.", "The listed frequencies are harmonic, at Γ and transverse, with each degenerate set given once. Stability away from Γ wasn't calculated.", "The static permittivity is for a cell that keeps its shape, so it leaves out any part from a piezoelectric strain.", "The values leave out spin–orbit coupling.", "The remaining notes are on the crystal's structure and ground state.", "The magnetic orders were compared without spin–orbit coupling, which is strong on Rh, and can change which is lowest.", "r²SCAN+U can choose the wrong magnetic order, or give one to a crystal that really has none."], "caution": "Some of these results are doubtful; see the notes after them.", "values": {"static_permittivity": 18.4, "electronic_permittivity": 9.81, "ionic_permittivity": 8.63, "refractive_index": 3.13, "principal_refractive_indices": [3.066, 3.066, 3.261], "birefringence": 0.195, "reflectance_below_the_gap": 0.266, "electronic_polarisability_Å3_per_formula_unit": 17.2, "static_permittivity_tensor": [[19.4, 0, 0], [0, 19.4, 0], [0, 0, 16.5]], "electronic_permittivity_tensor": [[9.4, 0, 0], [0, 9.4, 0], [0, 0, 10.6]], "born_charges_e": [{"site": "Ni", "mean": 2.09, "tensor": [[2.01, -0.3, 0], [-0.3, 2.01, 0], [0, 0, 2.23]]}, {"site": "Rh", "mean": 4.1, "tensor": [[4.01, -1.71, 0], [-1.71, 4.01, 0], [0, 0, 4.29]]}, {"site": "Te", "mean": 6.94, "tensor": [[6.99, -0.23, 0], [-0.23, 6.99, 0], [0, 0, 6.85]]}, {"site": "O1", "mean": -1.82, "tensor": [[-1.34, -0.21, 0.01], [-0.21, -1.34, 0.01], [-0.32, -0.32, -2.79]]}, {"site": "O2", "mean": -2.28, "tensor": [[-2.67, -1.75, -0.68], [-1.75, -2.67, -0.68], [-0.37, -0.37, -1.51]]}, {"site": "O3", "mean": -2.46, "tensor": [[-2.5, -1.23, 0.69], [-1.23, -2.5, 0.69], [0.72, 0.72, -2.38]]}], "infrared_active_frequencies_cm-1": [116, 154, 218, 230, 260, 280, 289, 295, 316, 317, 453, 494, 512, 525, 525, 546, 574, 580, 641, 644, 709, 718], "permittivity_that_each_adds": [0.47, 0.18, 0.07, 1.6, 0.17, 0.04, 0.02, 0.2, 1.22, 0.27, 0.14, 0.29, 1.6, 0.06, 1.06, 0.0, 0.02, 0.68, 0.04, 0.51, 0.01, 0.01], "other_optical_frequencies_cm-1": [101, 193, 201, 249, 255, 270, 306, 341, 352, 535, 579, 610, 657, 701, 729], "highest_polar_longitudinal_frequency_cm-1": 719}, "structure": {"cell": {"a": 4.571, "c": 9.202}, "sites": [["Ni", "2a", 0, 0, 0], ["Rh", "2a", 0, 0, 0.3333], ["Te", "2a", 0, 0, 0.667], ["O", "4c", 0.1907, 0.1907, 0.5031], ["O", "4c", 0.1962, 0.1962, 0.8298], ["O", "4c", 0.2003, 0.2003, 0.1677]], "relaxed_in": "r²SCAN+U (U = 2.4 eV on Ni)", "starting_structure": "a calculated one from the Alexandria database"}, "ground_state": {"method": "r²SCAN+U", "program": "dft", "energy_above_hull_meV_per_atom": 20, "magnetic_order": "ferromagnetic", "kind_of_order_is_decided_in_this_method": false}, "notes_on_the_results": {"notes": ["In r²SCAN+U the gap is under 0.3 eV, so the crystal was relaxed again in PBEsol+U, with a U of 6.2 eV on Ni and 3.5 eV on Rh. These results are for that crystal, and the structure that is given is the one from which it began. The new cell is 0.2% larger, and its gap on the k-mesh is 0.47 eV.", "The k-mesh may be coarse for the vibrations. It wasn't refined further, since a small error in their forces would change the static permittivity by under 4%.", "The least direct gap is only 0.52 eV in PBEsol+U, whose gaps are usually too narrow, so the electronic permittivity and the figures that grow with it may be too large. In our tests r²SCAN's ε∞ was 7% above measurement in GaAs, but 29% in Cu₂O, whose band edge has d states.", "Of the 8.63 that the ions add to the mean permittivity, 1.60 comes from the vibration at 230 cm⁻¹ (kinetic energy 48% O, 27% Ni, 14% Rh and 11% Te), 1.60 from that at 512 cm⁻¹ (76% O and 17% Rh) and 1.22 from that at 316 cm⁻¹ (37% O, 31% Rh, 17% Te and 15% Ni). The lowest vibration that adds 0.1 or more is at 116 cm⁻¹ (62% Te, 14% Rh and 14% O), and adds 0.47. The polar vibrations' mean frequency, weighted by what each adds and taken over inverse squares, is 280 cm⁻¹.", "The lowest optical vibration's kinetic energy is 100% O, and the highest one's 100% O.", "With so narrow a gap the electronic permittivity can be far off.", "A separate calculation in HSE06, on the structure that is given, gave a mean electronic permittivity of 6.72. HSE06 was usually the nearer to measurement in our tests on magnets, so this record's electronic permittivity and indices may be too high by more than its known error says. But with so narrow a gap HSE06's can be far off too.", "The remaining notes are on the crystal's structure and ground state.", "The magnetic order is undecided, since the lowest states are too close to rank with confidence.", "The gap depends on the order: in r²SCAN+U and on the same k-points, another state, with opposed spins and no net moment, has a gap that is 0.07 eV wider.", "The crystal has moments on Rh, which has no U, and in our tests on such compounds so narrow a gap in r²SCAN+U was typically a seventh of HSE06's."]}, "run_times": {"this_property": ["PBEsol+U single point, 8 runs (18 atoms, spin-polarised): from 8 s (32 k-points, light settings) to 2.0 min (75 k-points) on 4 vCPUs, summing to 4.5 min.", "PBEsol+U search for the lowest filling of the orbitals, 2 runs (18 atoms, 16 k-points, spin-polarised, light settings): 11 s to 3.7 min each on 4 vCPUs (Intel Xeon).", "PBEsol+U relaxation (18 atoms, 100 k-points, spin-polarised, 6 steps): 70 s on 4 vCPUs (Intel Xeon Platinum 8175M).", "PBEsol+U single point with band energies (18 atoms, 192 k-points, bands at 75 k-points, spin-polarised): 59 s on 4 vCPUs (Intel Xeon 6975P-C).", "PBEsol+U single point with band energies (18 atoms, 192 k-points, bands at 17 k-points, spin-polarised): 11 s on 16 vCPUs (AMD EPYC).", "PBEsol+U DFPT Γ-point phonons, permittivity and Born charges with their ground state (18 atoms, 192 k-points, further k-points of its own for the field's response, spin-polarised): 3.6 min on 16 vCPUs (AMD EPYC).", "Together these used 1.7 vCPU-hours."]}}